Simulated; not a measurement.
{"film": "Ni", "face": "Ni(111)", "precursor": "Ni(Me-amd)2", "co_reactants": ["H2"], "abbreviations": {"HMe-amd": "N,N'-dimethylacetamidine, C4H10N2", "Me-amd": "N,N'-dimethylacetamidinate, C4H9N2"}, "about": "A calculated cycle of thermal atomic layer deposition (ALD), in growth on one face of the film itself, so it says nothing of nucleation on another material. Its values are calculated, and use a measurement only where they say so. The precursor and the process may never have been tried, and volatility wasn't calculated. * marks an adsorbed species, (g) a gas and (s) a solid. Formulas show which atoms are joined, and no multiple bonds.", "caveat": "In rev-vdW-DF2's tests of this slab with Cl, CO and an adatom, a finer k-mesh than the energies' moved an energy of adsorption by up to 0.01 eV (0.8%), a wider cell (where the site was the same) by 0.007 eV (0.4%), and more held layers by 0.01 eV (0.6%), where the percentages are of those energies' mean size. r²SCAN+rVV10 makes the clean slab a stronger magnet than rev-vdW-DF2 does (0.81 μB an atom against 0.65), and can stand apart on it: counted from CH₄ and H₂, it puts a C atom 0.48 eV higher, against at most 0.13 on the pure metals without spin.", "series": ["Thermal ALD on Ni(111) with H2, in which the metal's precursor changes", "Thermal ALD on Ni(111) from Ni(Me-amd)2, in which the co-reactant changes", "Thermal ALD from Ni(Me-amd)2 and H2, in which the film or its face changes"], "conditions": "Ni(Me-amd)2 at 10 Pa for 2 s, then H2 at 100 Pa for 10 s, each followed by 5 s in vacuum.", "method": {"slab": "The slab was cut from the crystal at rev-vdW-DF2's lattice (a = 3.497 Å), and is 6.1 Å thick, with its lowest 50% of atoms held. It's a magnet in rev-vdW-DF2, with up to 0.7 μB on an atom, and the learned potentials that proposed its structures take no spin.", "dft": "Plane-wave PAW DFT in our DFT code. Each adsorbed fragment and each step was calculated alone on a slab about 11 to 14 Å wide. Learned potentials proposed poses and paths, and rev-vdW-DF2 gave the structures and the adsorbates' harmonic vibrations. r²SCAN+rVV10, optB88-vdW and RPBE are single points on those. optB88-vdW is close kin to rev-vdW-DF2, so their agreement shows little. RPBE has no dispersion, and can leave a molecule unbound on those structures, which acts as a false barrier to its landing, so its kinetics means little for bulky precursors.", "network": "The steps were listed by rule: the loss of each ligand, the scissions of small fragments, chosen transfers of H and of ligands, and the ways to volatile products. A step outside that list may be faster. A metal complex or silane that any of our cycles doses is taken only in the pose in which it lands, even where a step makes it on the face. Some have a form that is lower by 0.2 to about 2 eV, so such a step can be far too slow. A larger ligand breaks down only by the one or two routes that a rough search with the learned potential PET-MAD found easiest, and takes H in one order. That choice matters: for one Ru precursor, adding other cycles' carbon fragments cut the growth 7 to 600 times, and the precursor's own deposition thousands of times.", "rates": "Harmonic transition-state theory, on the adsorbates' own modes less a saddle's lowest, with those under 50 cm⁻¹ raised to that, and ideal gases with their full entropy. There's no tunnelling, and equivalent paths count once. Diffusion and a molecule's landing in its adsorbed state are assumed to have no barrier. An atom joins or leaves a solid, with no barrier, as a bare adatom. On a flat face a lone one usually lies well above the solid, so the last ligand may leave more easily at a real step or island. A metal atom can also do so with one of the face's O, as at a kink, and in a further run with one halogen. Either can give etching, which may or may not be real. Where DFT's layers of a compound film's own elements, or of Al or Zn, gather into islands, atoms also pass straight between those and the solids, which can speed etching as well as growth, though a step's values are a lone adatom's. Other atoms first have to leave theirs.", "simulation": "Our own mean-field rate equations, with 15 sites a nm² and nothing fitted to measurements, ran from the clean face for up to 100 cycles. Residues can go on building up for thousands, so even a growth that isn't marked as still changing may later fall, or stop. By-products never return, one with a metal, Si or B but no C or H leaves no faster than its vapour pressure in that functional allows (where it isn't also a reactant, and the calculated solids and 100 Pa of O2 can make it up; RPBE's is often many powers of ten above the others', and can give false etching), and the face keeps its structure. In a cycle, residues stay on top and block the face, and a solid that their chemical potentials favour is only noted. The precursor was also run by itself, on the steps that all its cycles on this face share, and once more with its metal's carbides, nitrides, oxides and phosphides free to grow and one atomic layer of the film within reach. Any carbon of its own can also become graphite, with no barrier, in a third such run, and in no other. In those three its own O, and its N except on a nitride, are crowded as its other fragments are. No other solid has a surface of its own, so the model can miss the growth of an oxide that ends a real window. The cycles ended sooner only where they repeated exactly, or were very slow to integrate. Any others are marked as still changing if their deposit varied by over 5% plus 0.005 atoms a nm² in the last 30, unless they swing. A swing's mean can depend on the time steps. Bare foreign adatoms that are under 1e-20 a site name no solid, unless the face also holds islands of them, or bare carbon chains.", "crowding": "A fragment's binding weakens as in DFT's layers of it, or of one with the same two or more atoms other than H, and steeply beyond the densest, which a small cell can make too sharp for a large ligand. Any other, and NH3, is raised by the layer's spreading pressure times its van der Waals footprint, and if it's volatile by at most its binding. Any attraction in DFT's layers is left out, unless single atoms gather into islands. A gas with a calculated vapour pressure counts as volatile above 1e-4 Pa, a sharp switch that can itself start or stop the growth. Only this cycle's own layers lend their curves, so another cycle on this face may crowd the same fragment differently. A molecule that may lie on top of the layer takes almost no room, so one that evaporates slowly can pile up past a layer. A metal complex's saddle is raised as its reactants are, and any other by the mean of its two sides. There are no hydrogen bonds between unlike species, so NH3 and H2O are hindered too much. In 5678 of our rev-vdW-DF2 calculations of a fragment or a saddle in a layer of another, made after this rule was chosen, the mean rise was 0.52 eV, and 0.80 eV by this rule, whose mean error was 0.50 eV (77% of the rises' mean size). 40% of those layers were of O, CO, Cl or F, and 75% on pure metals. A full layer can jam, since a step's products need their whole size in it, which can give a false lack of growth. Growth can be very sensitive to those sizes: making one residue 7% smaller cut one cycle's a hundredfold, and giving fragments that differ only in H their own sizes, in place of one, moved some onsets by over 200 K, in several functionals alike. The model also assumes that H crowds only H, that bare metal atoms crowd only each other, that a co-reactant's own O, N, halogen, Si, B, Al or Zn species crowd only each other (but for O beside a halide or oxide precursor), and that all the rest crowd each other. In DFT's layers those groups do crowd each other. The assumption stands in for a real layer's defects and for reactions on top of it, so the groups' amounts can add up to more than a real face holds. One further run has a single group. Where a layer was calculated in two cells, and its lone fragment binds more strongly in the wider one than in the narrower, that gain is left out, as is any smaller repulsion."}, "checks_against_measurements": ["This model missed our pass mark against published processes (70% of each outcome right, and temperatures within 50 K, better than guessing their median and 75% in order). So did an earlier version, whose cases guided its changes. It ran at its own doses, on flat faces, and is fitted to no case, but wasn't built blind to any. Growth counted, self-limited or not, at any temperature that the paper tried, unless one foreign solid stayed favoured. The figures are rev-vdW-DF2's. Its new cases are too few for a pass. Of 6 processes that grew the metal, it grew it in 3, but all of those are just old cases with one more dose. In 6 that grew an oxide or a nitride, it grew no metal, but nothing else either. For 7 precursors, its temperatures of decomposition were a mean 219 K from the published ones (42% of the absolute temperature; +162 K with its sign), or 120 K (23%; +40 K) if their carbon can become graphite, against 85 K for guessing their median. Many of the published ones are only upper bounds, and one is disputed. On the old cases, which are no test of the changes, it grew the metal in 19 of the 24 that did (RPBE in 4, and rev-vdW-DF2 in 2 if every adsorbate crowds every other), and wrongly in 3 of the 11 that didn't. It was off by 78 K (16%; +58 K) in 18 lowest reported temperatures of growth, against 47 K for guessing, and by 267 K (50%; +255 K) in 8 of decomposition, or 126 K (24%; +37 K) with graphite, against 86 K. Temperatures outside 50 to 650 °C count as those ends, and without graphite 9 of the 15 precursors didn't decompose below 650 °C. Most of the processes that grew the metal burn the ligands of Ru, Rh or Ir, and none confirms the model's growth from a chloride, or of a silicide or an aluminide.", "The model also missed our pass mark on published processes for Co, Cu, Ni, Pt, W and four nitrides, with no silicide or aluminide among them. They were listed beforehand, but the model was then changed after runs on closely related cycles, and a few weren't calculated. In rev-vdW-DF2 it grew the metal in 13 of 15 that did (7 if every adsorbate crowds every other, and 4 in RPBE), though two of those were only a Cu precursor's own decomposition. The count stayed at 13 until more of nitrogen's steps were added, which made it 14, but that came after these results had been seen, so the gain is no test. It grew the metal in just 2 of 12 more that had been set aside as poorer tests. It grew a conducting nitride in 2 of 10 that did, and only from 450 °C. Of 28 that gave an oxide, another nitride or nothing, it wrongly grew the conductor in 11 (4 with that crowding), and nothing in 14. With O₂ or O₃ as the only co-reactant, all 12 processes of Co, Cu, Ni and W really gave oxides, but it gave the metal in 7. It was off by a mean 122 K (23% of the absolute temperature; +89 K with its sign) in 11 lowest reported temperatures of growth, most of all on the nitrides, against 79 K for guessing their median. In 11 temperatures of decomposition, many only bounds and none on Cu or Ni, it was off by 264 K (51%; +264 K), or 135 K (26%; +84 K) with graphite, against 66 K. Those figures count as 650 °C the 2 that didn't grow below that, and the 7 that didn't decompose (1 with graphite).", "Against the tabulated enthalpies of 26 whole reactions of 12 precursors (halides, carbonyls and RuO₄), for each molecule of precursor, the mean absolute error was 1.57 eV (47% of the mean size) in rev-vdW-DF2, 1.59 (47%) in r²SCAN+rVV10, 1.94 (57%) in optB88-vdW and 1.76 (52%) in RPBE. Every one was too far uphill in every method, so the methods' spread doesn't show this error. VASP repeated three of them in all but RPBE, and was a further 0.05 to 0.36 eV uphill (2% to 13% of the error). In rev-vdW-DF2, 93 differences between them of over 0.3 eV (5.1 on average) were 15% off, and 95% had the right sign. So rev-vdW-DF2 missed our pass mark (0.5 eV and 15%). For 3 that burn two precursors' ligands, the mean absolute error was 5.53 eV (8.9% of the mean size) in rev-vdW-DF2, 4.46 (7.1%) in r²SCAN+rVV10, 5.67 (9.1%) in optB88-vdW and 4.88 (7.8%) in RPBE. So rev-vdW-DF2 missed our pass mark (the same).", "Against 15 barriers of small molecules on Ru, Rh, Ir and NiAl, derived from measurements (three are those of functionals that match molecular beams, one of them RPBE), the mean absolute error was 0.41 eV (46% of the mean size) in rev-vdW-DF2, 0.50 (55%) in r²SCAN+rVV10, 0.35 (39%) in optB88-vdW and 0.16 (18%) in RPBE. On average rev-vdW-DF2 put the 7 from the gas 0.56 eV (77%) too low, the 5 splittings on the surface 0.29 eV (31%) too low and the 3 recombinations 0.28 eV (22%) too high. In rev-vdW-DF2, 29 differences between them of over 0.2 eV (0.87 on average) were 58% off, and 86% had the right sign. So rev-vdW-DF2 missed our pass mark (0.2 eV and 25%, with differences under 50% off and 85% right in sign). RPBE met it. Trends between faces are barely tested. No measured case had a halogen, a precursor or a large ligand, or was on Mo or a silicide.", "Against 9 binding energies of H, O and small molecules on Ru, Rh and Ir, derived from measurements, the mean absolute error was 0.33 eV (29% of the mean size) in rev-vdW-DF2, 0.49 (43%) in r²SCAN+rVV10, 0.33 (29%) in optB88-vdW and 0.29 (25%) in RPBE. In rev-vdW-DF2, all of them were too strong. RPBE's error is mostly that of NH₃ and two alkanes, which it binds too weakly or not at all. In rev-vdW-DF2, 7 differences between them of over 0.2 eV (0.61 on average) were 25% off, and 100% had the right sign. So rev-vdW-DF2 missed our pass mark (0.2 eV and 25%, with differences under 50% off and 85% right in sign). Trends between faces are barely tested. No measured case had a halogen, a precursor or a large ligand, or was on Mo or a compound."], "this_network": {"fragments": 63, "steps": {"with a saddle": 93}, "layers": 12}, "how_steps_are_given": "Each functional's list is the reaction energy and the barrier (electronic, in eV), and log10 of the rate constant per second at 200, 300 and 400 °C. All are for the bare face, and count from reactants that lie apart, so crowding changes them. A rate is the constant times each reactant's coverage, and a landing's is for one site at its dose's pressure. The bonds and the prefactor are rev-vdW-DF2's, and the prefactor goes with the electronic barrier at 300 °C. The lists of fastest steps rank only scissions, chosen transfers and desorption, and not additions or most other reverse steps, which may be faster.", "cycle": {"simulation": "rev-vdW-DF2's at 350 °C", "outcome": "self-limited growth", "its last cycle's balance for each Ni atom, to two figures, without traces but with side reactions, which an endless supply of gas can make huge": "Ni(Me-amd)2(g) → Ni(s) + C2H4(g) + 4 HCN(g) + 1.1 H2(g) + 1.9 CH4(g)", "route": "One closed route along that cycle's net flows, for one unit of Ni. Others run beside it, so its net reaction needn't be the balance. On balance this route takes up no H2.", "net": {"reaction": "Ni(Me-amd)2(g) → Ni(s) + 1/2 C2H4(g) + 4 HCN(g) + 3 CH4(g)", "electronic energy, and free energy at 200, 300 and 400 °C with each gas at 1 bar, in eV": {"rev-vdW-DF2": [3.58, -1.58, -2.53, -3.48], "r²SCAN+rVV10": [3.96, -1.21, -2.16, -3.1], "optB88-vdW": [3.34, -1.83, -2.78, -3.72], "RPBE": [1.92, -3.24, -4.19, -5.13]}, "agreement": "The functionals agree on the sign at 300 °C, where they differ by up to 2.03 eV, or 70% of its mean size.", "by_other_methods": {"about": "Enthalpy at 298 K, partly from measurement. The gases and the solid's free atoms are in each method, in Gaussians, with rev-vdW-DF2's vibrations. The atoms condense by their elements' measured enthalpies of sublimation (CRC Handbook, 2000), and a compound forms from its elements in rev-vdW-DF2. It has no spin–orbit coupling, whose lowering of a heavy atom would put deposition further downhill. No rate or simulation uses it. Against the tabulated enthalpies of 12 reductions of gaseous halides and oxides by H₂, the mean absolute error was 0.46 eV (20% of the mean size) in ωB97M-V, 0.55 (23%) in ωB97M(2) and 0.35 (15%) in CCSD(T). So ωB97M-V missed our pass mark (0.5 eV and 15%). On the 26 reactions by which the slabs' methods were checked, the mean absolute error was 0.72 eV (21% of the mean size) in ωB97M-V, 0.85 (25%) in ωB97M(2) and 0.32 (9.4%) in CCSD(T). On the 3 that burn ligands, the mean absolute error was 1.68 eV (2.7% of the mean size) in ωB97M-V, 1.68 (2.7%) in ωB97M(2) and 0.32 (2.1%) in CCSD(T) (on the 1 that gave a value). No scored case had Rh or Ir. The double hybrid ωB97M(2) can break down on Ni and Co complexes: it gives 4.0 eV for Ni(CO)4 → Ni + 4 CO, over twice CCSD(T)'s 1.9. No scored case had Co.", "enthalpy_at_25_°C_eV": {"CCSD(T)": 2.11, "ωB97M-V": 2.04, "ωB97M(2)": 2.64}}}, "doses": [{"dose": "Ni(Me-amd)2", "sum": "Ni(Me-amd)2(g) → Ni(s) + 4 HCN(g) + 7 H2(g) + 2 C2*", "steps": [{"step": "Ni(Me-amd)2(g) → Ni(Me-amd)2*", "rev-vdW-DF2": [-3.37, 0.0, 3.7, 3.7, 3.7], "r²SCAN+rVV10": [-3.81, 0.0, 3.7, 3.7, 3.7], "optB88-vdW": [-3.37, 0.0, 3.7, 3.7, 3.7], "RPBE": [0.29, 0.29, -11.0, -10.4, -9.9]}, {"step": "Ni(Me-amd)2* → Ni(CH3NC(CH3)NCH2)(Me-amd)* + H*", "rev-vdW-DF2": [-0.22, 0.6, 8.1, 9.0, 9.6], "r²SCAN+rVV10": [-0.15, 0.65, 7.5, 8.5, 9.2], "optB88-vdW": [-0.14, 0.7, 7.0, 8.1, 8.9], "RPBE": [-0.05, 0.75, 6.5, 7.7, 8.5], "bonds_at_the_saddle": "C–H 1.52 Å", "log10_prefactor": 14.3}, {"step": "Ni(CH3NC(CH3)NCH2)(Me-amd)* → Ni(Me-amd)* + CH3NC(CH3)NCH2*", "note": "Its top is the highest of several saddles.", "rev-vdW-DF2": [0.31, 0.99, 4.6, 6.4, 7.7], "r²SCAN+rVV10": [0.08, 0.76, 7.0, 8.5, 9.5], "optB88-vdW": [0.18, 0.97, 4.9, 6.7, 7.9], "RPBE": [-0.65, 0.55, 9.3, 10.3, 11.1], "bonds_at_the_saddle": "Ni–N 2.63 Å", "log10_prefactor": 15.2}, {"step": "Ni(Me-amd)* → Ni* + Me-amd*", "rev-vdW-DF2": [0.19, 0.41, 8.8, 9.5, 10.0], "r²SCAN+rVV10": [0.18, 0.51, 7.7, 8.6, 9.3], "optB88-vdW": [0.21, 0.4, 8.9, 9.6, 10.1], "RPBE": [0.19, 0.33, 9.6, 10.2, 10.6], "bonds_at_the_saddle": "Ni–N 3.47 Å", "log10_prefactor": 13.1}, {"step": "Me-amd* → CH3NC(CH3)NCH2* + H*", "rev-vdW-DF2": [-0.19, 0.55, 8.7, 9.5, 10.1], "r²SCAN+rVV10": [-0.1, 0.64, 7.8, 8.7, 9.4], "optB88-vdW": [-0.12, 0.65, 7.6, 8.6, 9.3], "RPBE": [-0.04, 0.69, 7.3, 8.3, 9.1], "bonds_at_the_saddle": "C–H 1.52 Å", "log10_prefactor": 14.4}, {"step": "CH3NC(CH3)NCH2* → CH3NC(CH3)NCH* + H*", "times": "2", "rev-vdW-DF2": [-0.09, 0.57, 8.6, 9.4, 10.0], "r²SCAN+rVV10": [-0.03, 0.6, 8.2, 9.1, 9.8], "optB88-vdW": [0.01, 0.68, 7.4, 8.5, 9.2], "RPBE": [0.04, 0.68, 7.4, 8.5, 9.2], "bonds_at_the_saddle": "C–H 1.62 Å", "log10_prefactor": 14.4}, {"step": "CH3NC(CH3)NCH* → CH3NC(CH3)NC* + H*", "times": "2", "rev-vdW-DF2": [-0.38, 0.49, 9.2, 9.9, 10.4], "r²SCAN+rVV10": [-0.22, 0.64, 7.6, 8.6, 9.3], "optB88-vdW": [-0.38, 0.5, 9.0, 9.8, 10.3], "RPBE": [-0.53, 0.31, 11.1, 11.5, 11.7], "bonds_at_the_saddle": "C–H 1.45 Å", "log10_prefactor": 14.2}, {"step": "CH3NC(CH3)NC* → CH2NC(CH3)NC* + H*", "times": "2", "rev-vdW-DF2": [0.06, 0.78, 5.8, 6.9, 7.8], "r²SCAN+rVV10": [0.16, 0.83, 5.2, 6.5, 7.4], "optB88-vdW": [0.13, 0.89, 4.6, 6.0, 6.9], "RPBE": [0.33, 1.03, 3.2, 4.8, 5.9], "bonds_at_the_saddle": "C–H 1.54 Å", "log10_prefactor": 13.8}, {"step": "CH2NC(CH3)NC* → CHNC(CH3)NC* + H*", "times": "2", "rev-vdW-DF2": [-0.18, 0.5, 9.0, 9.7, 10.2], "r²SCAN+rVV10": [-0.24, 0.44, 9.7, 10.3, 10.7], "optB88-vdW": [-0.07, 0.62, 7.7, 8.7, 9.4], "RPBE": [-0.06, 0.67, 7.2, 8.3, 9.0], "bonds_at_the_saddle": "C–H 1.64 Å", "log10_prefactor": 14.1}, {"step": "CHNC(CH3)NC* → CNC(CH3)NC* + H*", "times": "2", "rev-vdW-DF2": [-0.72, 0.18, 13.0, 13.1, 13.1], "r²SCAN+rVV10": [-0.7, 0.17, 13.0, 13.1, 13.1], "optB88-vdW": [-0.7, 0.22, 12.5, 12.8, 12.9], "RPBE": [-0.85, 0.03, 13.0, 13.1, 13.1], "bonds_at_the_saddle": "C–H 1.44 Å", "log10_prefactor": 14.6}, {"step": "CNC(CH3)NC* → CNC(CH2)NC* + H*", "times": "2", "rev-vdW-DF2": [0.64, 1.73, -4.0, -1.2, 0.9], "r²SCAN+rVV10": [0.63, 1.79, -4.7, -1.7, 0.4], "optB88-vdW": [0.65, 1.74, -4.2, -1.3, 0.8], "RPBE": [0.76, 2.08, -7.8, -4.3, -1.8], "bonds_at_the_saddle": "C–H 1.83 Å", "log10_prefactor": 14.0}, {"step": "CNC(CH2)NC* → CH2CNC* + CN*", "times": "2", "rev-vdW-DF2": [0.76, 1.44, -1.5, 1.1, 2.8], "r²SCAN+rVV10": [0.4, 1.38, -0.8, 1.6, 3.3], "optB88-vdW": [0.84, 1.5, -2.1, 0.6, 2.4], "RPBE": [1.3, 1.95, -6.9, -3.4, -0.9], "bonds_at_the_saddle": "C–N 1.92 Å", "log10_prefactor": 13.8}, {"step": "CH2CNC* → CH2C* + CN*", "times": "2", "rev-vdW-DF2": [-0.59, 0.42, 9.3, 10.0, 10.6], "r²SCAN+rVV10": [-0.79, 0.41, 9.4, 10.2, 10.7], "optB88-vdW": [-0.61, 0.4, 9.5, 10.2, 10.7], "RPBE": [-0.59, 0.4, 9.5, 10.3, 10.8], "bonds_at_the_saddle": "N–C 1.84 Å", "log10_prefactor": 13.7}, {"step": "CH2C* → CHC* + H*", "times": "2", "rev-vdW-DF2": [-0.03, 0.84, 5.4, 6.7, 7.6], "r²SCAN+rVV10": [-0.11, 0.75, 6.3, 7.5, 8.3], "optB88-vdW": [0.08, 0.96, 4.1, 5.6, 6.7], "RPBE": [0.16, 1.01, 3.6, 5.2, 6.4], "bonds_at_the_saddle": "C–H 1.34 Å", "log10_prefactor": 14.1}, {"step": "CHC* → C2* + H*", "times": "2", "rev-vdW-DF2": [0.51, 1.3, 1.0, 3.1, 4.7], "r²SCAN+rVV10": [0.42, 1.28, 1.2, 3.3, 4.8], "optB88-vdW": [0.53, 1.35, 0.4, 2.6, 4.2], "RPBE": [0.57, 1.35, 0.4, 2.7, 4.3], "bonds_at_the_saddle": "C–H 1.46 Å", "log10_prefactor": 14.5}, {"step": "CN* + H* → HCN*", "times": "4", "rev-vdW-DF2": [-0.07, 1.0, 3.3, 5.2, 6.5], "r²SCAN+rVV10": [0.06, 1.1, 2.3, 4.3, 5.7], "optB88-vdW": [-0.07, 1.02, 3.1, 5.0, 6.3], "RPBE": [-0.09, 1.0, 3.3, 5.2, 6.5], "bonds_at_the_saddle": "C–H 1.66 Å", "log10_prefactor": 13.9}, {"step": "HCN* → HCN(g)", "times": "4", "rev-vdW-DF2": [1.7, 1.7, -0.9, 2.2, 4.3], "r²SCAN+rVV10": [1.92, 1.92, -3.2, 0.3, 2.7], "optB88-vdW": [1.55, 1.55, 0.7, 3.5, 5.4], "RPBE": [0.83, 0.83, 8.3, 9.8, 10.8], "log10_prefactor": 17.1}, {"step": "2 H* → H2*, with no saddle by assumption", "times": "7", "note": "Many starts of H2* fell apart as they relaxed on the learned potential PET-MAD, so the simulation lets it split and rejoin with no saddle, beside any path that has one. DFT didn't test that.", "reaction_energy_eV": {"rev-vdW-DF2": 0.82, "r²SCAN+rVV10": 0.85, "optB88-vdW": 0.79, "RPBE": 0.76}}, {"step": "H2* → H2(g)", "times": "7", "rev-vdW-DF2": [0.26, 0.26, 11.8, 12.2, 12.4], "r²SCAN+rVV10": [0.35, 0.35, 10.9, 11.4, 11.7], "optB88-vdW": [0.2, 0.2, 12.5, 12.7, 12.9], "RPBE": [0.0, 0.0, 13.0, 13.1, 13.1], "log10_prefactor": 14.4}, {"step": "Ni* → Ni(s)", "reaction_energy_eV": {"rev-vdW-DF2": -1.17, "r²SCAN+rVV10": -1.26, "optB88-vdW": -1.11, "RPBE": -1.05}}]}, {"dose": "H2", "sum": "7 H2(g) + 2 C2* → 1/2 C2H4(g) + 3 CH4(g)", "steps": [{"step": "H2(g) → H2*", "times": "7", "rev-vdW-DF2": [-0.26, 0.0, 5.8, 5.7, 5.7], "r²SCAN+rVV10": [-0.35, 0.0, 5.8, 5.7, 5.7], "optB88-vdW": [-0.2, 0.0, 5.8, 5.7, 5.7], "RPBE": [0.0, 0.0, 4.2, 4.4, 4.5]}, {"step": "H2* → 2 H*, with no saddle by assumption", "times": "7", "note": "Many starts of H2* fell apart as they relaxed on the learned potential PET-MAD, so the simulation lets it split and rejoin with no saddle, beside any path that has one. DFT didn't test that.", "reaction_energy_eV": {"rev-vdW-DF2": -0.82, "r²SCAN+rVV10": -0.85, "optB88-vdW": -0.79, "RPBE": -0.76}}, {"step": "C2* + H* → CHC*", "times": "2", "rev-vdW-DF2": [-0.51, 0.79, 5.5, 6.9, 7.9], "r²SCAN+rVV10": [-0.42, 0.86, 4.7, 6.3, 7.4], "optB88-vdW": [-0.53, 0.82, 5.1, 6.6, 7.6], "RPBE": [-0.57, 0.78, 5.6, 7.0, 7.9], "bonds_at_the_saddle": "C–H 1.46 Å", "log10_prefactor": 13.8}, {"step": "CHC* + H* → C2H2*", "times": "2", "rev-vdW-DF2": [-0.31, 0.82, 5.1, 6.6, 7.7], "r²SCAN+rVV10": [-0.29, 0.84, 4.9, 6.5, 7.6], "optB88-vdW": [-0.34, 0.83, 4.9, 6.5, 7.6], "RPBE": [-0.39, 0.85, 4.8, 6.3, 7.5], "bonds_at_the_saddle": "C–H 1.77 Å", "log10_prefactor": 13.8}, {"step": "C2H2* + H* → CH2CH*", "times": "1/2", "rev-vdW-DF2": [0.68, 0.93, 3.0, 4.7, 6.0], "r²SCAN+rVV10": [0.66, 0.91, 3.1, 4.8, 6.0], "optB88-vdW": [0.59, 0.93, 3.0, 4.7, 6.0], "RPBE": [0.53, 0.88, 3.4, 5.1, 6.3], "bonds_at_the_saddle": "C–H 1.27 Å", "log10_prefactor": 12.9}, {"step": "CH2CH* + H* → C2H4*", "times": "1/2", "rev-vdW-DF2": [-0.02, 0.58, 7.2, 8.3, 9.1], "r²SCAN+rVV10": [-0.04, 0.58, 7.2, 8.4, 9.1], "optB88-vdW": [-0.08, 0.58, 7.1, 8.3, 9.1], "RPBE": [-0.13, 0.57, 7.3, 8.4, 9.2], "bonds_at_the_saddle": "C–H 1.75 Å", "log10_prefactor": 13.4}, {"step": "C2H4* → C2H4(g)", "times": "1/2", "rev-vdW-DF2": [1.1, 1.1, 5.0, 7.0, 8.3], "r²SCAN+rVV10": [1.29, 1.29, 3.0, 5.3, 6.9], "optB88-vdW": [1.01, 1.01, 5.9, 7.8, 9.0], "RPBE": [0.24, 0.24, 13.0, 13.1, 13.1], "log10_prefactor": 16.7}, {"step": "C2H2* → 2 CH*", "times": "3/2", "rev-vdW-DF2": [0.32, 1.07, 2.0, 4.0, 5.3], "r²SCAN+rVV10": [0.52, 1.18, 0.8, 2.9, 4.4], "optB88-vdW": [0.28, 1.07, 2.0, 4.0, 5.3], "RPBE": [0.31, 1.09, 1.8, 3.8, 5.2], "bonds_at_the_saddle": "C–C 1.90 Å", "log10_prefactor": 13.3}, {"step": "CH* + H* → CH2*", "times": "3", "rev-vdW-DF2": [0.38, 0.66, 6.4, 7.7, 8.6], "r²SCAN+rVV10": [0.29, 0.65, 6.6, 7.9, 8.7], "optB88-vdW": [0.36, 0.67, 6.3, 7.6, 8.5], "RPBE": [0.33, 0.65, 6.6, 7.9, 8.7], "bonds_at_the_saddle": "C–H 1.67 Å", "log10_prefactor": 13.6}, {"step": "CH2* + H* → CH3*", "times": "3", "rev-vdW-DF2": [-0.02, 0.63, 6.8, 8.0, 8.9], "r²SCAN+rVV10": [-0.12, 0.62, 6.9, 8.1, 8.9], "optB88-vdW": [-0.07, 0.63, 6.8, 8.0, 8.9], "RPBE": [-0.12, 0.61, 7.0, 8.2, 9.0], "bonds_at_the_saddle": "C–H 1.74 Å", "log10_prefactor": 13.5}, {"step": "CH3* + H* → CH4*", "times": "3", "rev-vdW-DF2": [0.14, 0.92, 4.3, 6.1, 7.4], "r²SCAN+rVV10": [0.25, 1.09, 2.4, 4.6, 6.1], "optB88-vdW": [-0.02, 0.85, 5.0, 6.7, 7.9], "RPBE": [-0.42, 0.72, 6.4, 7.8, 8.9], "bonds_at_the_saddle": "C–H 1.56 Å", "log10_prefactor": 14.1}, {"step": "CH4* → CH4(g)", "times": "3", "rev-vdW-DF2": [0.13, 0.13, 11.5, 11.5, 11.5], "r²SCAN+rVV10": [0.16, 0.16, 11.1, 11.2, 11.3], "optB88-vdW": [0.17, 0.17, 11.0, 11.1, 11.2], "RPBE": [-0.08, 0.0, 13.0, 13.1, 13.0], "log10_prefactor": 12.7}]}]}, "competing_reactions": {"fastest_steps_of_each_reactant_and_ligand": {"Ni(Me-amd)2*": [{"step": "Ni(Me-amd)2* → Ni(CH3NC(CH3)NCH2)(Me-amd)* + H*", "values": "as above"}, {"step": "Ni(Me-amd)2* → Ni(Me-amd)* + Me-amd*", "rev-vdW-DF2": [0.27, 0.94, 5.5, 7.3, 8.5], "r²SCAN+rVV10": [0.03, 0.78, 7.2, 8.7, 9.7], "optB88-vdW": [0.16, 0.85, 6.5, 8.1, 9.2], "RPBE": [-0.67, 0.32, 12.1, 12.7, 13.1], "bonds_at_the_saddle": "Ni–N 2.97 Å", "log10_prefactor": 15.6}, {"step": "Ni(Me-amd)2* + H* → Ni(Me-amd)* + HMe-amd*", "note": "Its top is the highest of several saddles.", "rev-vdW-DF2": [0.55, 1.54, -0.5, 2.4, 4.4], "r²SCAN+rVV10": [0.49, 1.59, -1.0, 2.0, 4.0], "optB88-vdW": [0.45, 1.5, -0.1, 2.7, 4.7], "RPBE": [-0.2, 1.07, 4.5, 6.5, 7.9], "bonds_at_the_saddle": "Ni–N 1.96 Å, N–H 1.43 Å", "log10_prefactor": 15.9}, {"step": "Ni(Me-amd)2* → Ni(Me-amd)2(g)", "rev-vdW-DF2": [3.37, 3.37, -11.2, -5.0, -0.6], "r²SCAN+rVV10": [3.81, 3.81, -15.9, -8.9, -4.0], "optB88-vdW": [3.37, 3.37, -11.2, -5.0, -0.7], "RPBE": [-0.29, 0.0, 13.0, 13.1, 13.1], "log10_prefactor": 24.6}], "H2*": [{"step": "H2* → 2 H*", "rev-vdW-DF2": [-0.82, 0.07, 13.0, 13.1, 13.1], "r²SCAN+rVV10": [-0.85, 0.07, 13.0, 13.1, 13.1], "optB88-vdW": [-0.79, 0.1, 12.8, 12.9, 12.9], "RPBE": [-0.76, 0.09, 12.9, 13.0, 13.0], "bonds_at_the_saddle": "H–H 1.13 Å", "log10_prefactor": 13.7}, {"step": "H2* → H2(g)", "values": "as above"}], "Me-amd*": [{"step": "Me-amd* → CH3NC(CH3)NCH2* + H*", "values": "as above"}]}, "the_precursor_alone": {"about": "One dose and purge of the precursor on the clean face at 400 °C, in rev-vdW-DF2's simulation.", "gases_given_off_less_taken_up_per_nm2": {"H2(g)": 17, "HCN(g)": 9.5, "Ni(Me-amd)2(g)": -2.4, "C2H2(g)": 0.02}, "left_on_each_nm2": {"C2*": 4.7, "C*": 0.093}, "one_of_its_routes": "Ni(Me-amd)2(g) → Ni(s) + 4 HCN(g) + 7 H2(g) + 2 C2*", "steps": [{"step": "Ni(Me-amd)2(g) → Ni(Me-amd)2*", "values": "as above"}, {"step": "Ni(Me-amd)2* → Ni(CH3NC(CH3)NCH2)(Me-amd)* + H*", "values": "as above"}, {"step": "Ni(CH3NC(CH3)NCH2)(Me-amd)* → Ni(Me-amd)* + CH3NC(CH3)NCH2*", "values": "as above"}, {"step": "Ni(Me-amd)* → Ni* + Me-amd*", "values": "as above"}, {"step": "Me-amd* → CH3NC(CH3)NCH2* + H*", "values": "as above"}, {"step": "CH3NC(CH3)NCH2* → CH3NC(CH3)NCH* + H*", "times": "2", "values": "as above"}, {"step": "CH3NC(CH3)NCH* → CH3NC(CH3)NC* + H*", "times": "2", "values": "as above"}, {"step": "CH3NC(CH3)NC* → CH2NC(CH3)NC* + H*", "times": "2", "values": "as above"}, {"step": "CH2NC(CH3)NC* → CHNC(CH3)NC* + H*", "times": "2", "values": "as above"}, {"step": "CHNC(CH3)NC* → CNC(CH3)NC* + H*", "times": "2", "values": "as above"}, {"step": "CNC(CH3)NC* → CNC(CH2)NC* + H*", "times": "2", "values": "as above"}, {"step": "CNC(CH2)NC* → CH2CNC* + CN*", "times": "2", "values": "as above"}, {"step": "CH2CNC* → CH2C* + CN*", "times": "2", "values": "as above"}, {"step": "CH2C* → CHC* + H*", "times": "2", "values": "as above"}, {"step": "CHC* → C2* + H*", "times": "2", "values": "as above"}, {"step": "CN* + H* → HCN*", "times": "4", "values": "as above"}, {"step": "HCN* → HCN(g)", "times": "4", "values": "as above"}, {"step": "2 H* → H2*, with no saddle by assumption", "times": "7", "values": "as above"}, {"step": "H2* → H2(g)", "times": "7", "values": "as above"}, {"step": "Ni* → Ni(s)", "values": "as above"}]}, "by_thermodynamics": {"about": "Each reactant's most favourable overall reaction by itself or with the film, whatever its rate, among the calculated solids and this network's gases, by rev-vdW-DF2's free energy at 300 °C.", "Ni(Me-amd)2": {"reaction": "Ni(Me-amd)2(g) → Ni(s) + 7/2 C(s) + 2 N2(g) + 9/2 CH4(g)", "electronic energy, and free energy at 200, 300 and 400 °C with each gas at 1 bar, in eV": {"rev-vdW-DF2": [-3.62, -7.42, -8.11, -8.79], "r²SCAN+rVV10": [-3.66, -7.45, -8.15, -8.83], "optB88-vdW": [-3.75, -7.54, -8.24, -8.92], "RPBE": [-4.39, -8.19, -8.88, -9.56]}, "agreement": "The functionals agree on the sign at 300 °C, where they differ by up to 0.77 eV, or 9% of its mean size."}, "H2": "none"}, "decomposition_in_the_gas": {"method": "Single points in Gaussian bases in our DFT code, on PBE0-D3(BJ) structures, for the single steps that a search with the learned potential OrbMol-v2 found likeliest. Saddles have transition-state theory's rates, and bonds that break without one a ceiling, from rejoining at every collision. The rates are for 10 Pa of the vapour in 100 Pa of N2, and are forward ones alone, so less is lost where the products rejoin. Surfaces, chains and routes of several steps aren't counted, and can be far faster. Against 5 measured rates of silanes' and aluminium alkyls' eliminations at high pressure, the rates were off by a mean factor of 18.1 in ωB97M-V, 19.8 in PBE0-D3(BJ) and 86.0 in r²SCAN-D4. As free-energy barriers, in ωB97M-V, 8 differences between them of over 0.2 eV (0.68 on average) were 29% off, and 100% had the right sign. So ωB97M-V missed our pass mark (tenfold, with differences under 50% off and 85% right in sign). No transition metal's rate was checked, nor the slowing at low pressure. These rates aren't in the simulation.", "Ni(Me-amd)2": {"fastest_at_400_°C": "Ni(Me-amd)2 → NiH(Me-amd) + CH3NC(CH3)NCH2", "doubts": ["Some of these results are doubtful; see the notes after them."], "log10 of a ceiling on the calculated channels' forward rate per second at 200, 300 and 400 °C": {"ωB97M-V": [-7.4, -2.3, 1.3], "PBE0-D3(BJ)": [-8.8, -3.4, 0.4], "r²SCAN-D4": [-7.5, -3.5, -0.3], "ωB97M(2)": [-10.5, -4.7, -1.8], "CCSD(T)": [-9.3, -5.1, -1.8]}, "notes_on_the_results": {"doubts": ["The fastest channel, Ni(Me-amd)2 → NiH(Me-amd) + CH3NC(CH3)NCH2, needs a change of spin, so its real rate may be lower by many powers of ten.", "ωB97M-V's energy of Ni(Me-amd)2 → NiH(Me-amd) + CH3NC(CH3)NCH2 is 43 kJ/mol below CCSD(T)'s 326 (both electronic), so the main value is unsure.", "The energy of Ni(Me-amd)2 → NiH(Me-amd) + CH3NC(CH3)NCH2 by ωB97M(2) lies 43 kJ/mol outside the other functionals' 283 to 305 (all electronic). Either side may be wrong."]}}, "H2": {"fastest_at_400_°C": "H2 → 2 H", "log10 of a ceiling on the calculated channels' forward rate per second at 200, 300 and 400 °C": {"ωB97M-V": [-39.8, -31.6, -25.8], "PBE0-D3(BJ)": [-38.0, -30.1, -24.5], "r²SCAN-D4": [-39.4, -31.3, -25.6], "ωB97M(2)": [-39.8, -31.6, -25.8], "CCSD(T)": [-40.2, -31.9, -26.1]}}}}, "simulated_growth": {"about": "Simulated every 25 °C. Growth is the metal's atoms a nm² in the last cycle, and counts from 0.15. It's unlimited, as in chemical vapour deposition, if it's over 30 or if a dose of the precursor by itself still deposits over a quarter as much after 200 to 1,900 s of it, on the shared steps, which lack any traps or routes that this cycle's add. That deposit may then still be changing, by tenfold or more. What one reactant deposits otherwise is named at about that share, and etching is a net loss of the metal. Such rates assume an endless supply of gas. Self-limited growth needn't be saturated, since the cycle may clear the residues that stop a reactant by itself. A window is where growth is self-limited, the metal's share of the deposit is within 9 at.% of the film's, the precursor doesn't go on depositing with its residues, and no foreign solid is named. One is named only if it's favoured at the end of every dose (in unlimited growth, of the precursor's), among the elements and the incomplete set of compounds, nearly all binary, that were calculated. The face also has to hold over one atom a nm² of each of its foreign elements, even if only in whole ligands, so a solid may be favoured within a window too. Of several, the one that gains most for each of its atoms is named, though another may be more stable. All four functionals put every checked deposition from a halide, a carbonyl or RuO4 too far uphill, by about half of its enthalpy's mean size, so a lack of growth, or etching, may be false even where they agree.", "doubt": "The precursor's carbon has no sink in the model's main runs, so any that stays shuts the face, and limits the growth by assumption. A lack of deposition by the precursor alone, or a window's upper end, is therefore no sign that it's stable. In the other limit, if its carbon can also become graphite with no barrier, which may be too easy, the precursor alone first goes on depositing at 300 °C in rev-vdW-DF2. Only bare C atoms and chains become graphite, so any other fragments can jam the face, and delay that by over 100 K.", "rev-vdW-DF2": {"outcomes": {"50 to 275 °C": "no growth of Ni", "300 to 650 °C": "self-limited growth"}, "°C": [100, 150, 200, 250, 300, 350, 400], "Ni in a cycle": [0, 0, 0, 0, 0.66, 1.9, 2.4], "Ni from the precursor alone, with no sink for its carbon": [0, 0, 0, 0, 0, 0, 0], "Ni from the precursor alone, if its residues can form solids, and its carbon graphite, with no barrier": [0, 0, 0, 0.014, 0.46, 2.5, 13], "C left in broken ligands by its first dose": [12, 12, 12, 12, 11, 7.5, 9.5], "at_275_°C_where_the_cycles_give_no_growth": {"left_on_each_nm2": {"CNC(CH3)NC*": 2.6, "CN*": 0.3, "C2*": 0.096, "CHC*": 0.067}, "most_limiting_step": "CNC(CH3)NC* → CNC(CH2)NC* + H*, in the dose and purge of Ni(Me-amd)2. Its barrier on the bare face is 1.73 eV. Made ten times faster both ways, it raises the growth a few cycles later from 0.14 to 0.43, the most of 20 tried that pile up no residue. Over the last 20 of 200 more cycles the mean growth is 0.43 with that haste, and 0.14 without."}}, "r²SCAN+rVV10": {"outcomes": {"50 to 275 °C": "no growth of Ni", "300 to 650 °C": "self-limited growth"}, "°C": [100, 150, 200, 250, 300, 350, 400], "Ni in a cycle": [0, 0, 0, 0, 0.28, 1.6, 2.3], "Ni from the precursor alone, with no sink for its carbon": [0, 0, 0, 0, 0, 0, 0], "Ni from the precursor alone, if its residues can form solids, and its carbon graphite, with no barrier": [0, 0, 0, 0.0083, 0.18, 1.8, 8.4], "C left in broken ligands by its first dose": [15, 15, 15, 14, 12, 9.0, 9.4], "at_275_°C_where_the_cycles_give_no_growth": {"left_on_each_nm2": {"CNC(CH3)NC*": 3.6}, "most_limiting_step": "CNC(CH3)NC* → CNC(CH2)NC* + H*, in the dose and purge of Ni(Me-amd)2. Its barrier on the bare face is 1.79 eV. Made ten times faster both ways, it raises the growth a few cycles later from 0.045 to 0.15, the most of 22 tried that pile up no residue. Over the last 20 of 200 more cycles the mean growth is 0.15 with that haste, and 0.045 without."}}, "optB88-vdW": {"outcomes": {"50 to 200 °C": "no growth of Ni", "225 °C": "no growth of Ni, with solid C favoured", "250 to 275 °C": "no growth of Ni", "300 to 650 °C": "self-limited growth"}, "°C": [100, 150, 200, 250, 300, 350, 400], "Ni in a cycle": [0, 0, 0, 0, 0.43, 1.7, 2.4], "Ni from the precursor alone, with no sink for its carbon": [0, 0, 0, 0, 0.017, 0, 0], "Ni from the precursor alone, if its residues can form solids, and its carbon graphite, with no barrier": [0, 0, 0, 0.0057, 0.35, 2.0, 8.5], "C left in broken ligands by its first dose": [12, 12, 12, 12, 11, 7.1, 9.4], "at_275_°C_where_the_cycles_give_no_growth": {"left_on_each_nm2": {"CNC(CH3)NC*": 2.8, "CNC(CH2)NC*": 0.11, "CN*": 0.076}, "most_limiting_step": "CNC(CH3)NC* → CNC(CH2)NC* + H*, in the dose and purge of Ni(Me-amd)2. Its barrier on the bare face is 1.74 eV. Made ten times faster both ways, it raises the growth a few cycles later from 0.043 to 0.17, the most of 22 tried that pile up no residue. Over the last 20 of 200 more cycles the mean growth is 0.17 with that haste, and 0.043 without."}}, "RPBE": {"outcomes": {"50 to 650 °C": "no growth of Ni"}, "°C": [100, 150, 200, 250, 300, 350, 400], "Ni in a cycle": [0, 0, 0, 0, 0, 0, 0], "Ni from the precursor alone, with no sink for its carbon": [0, 0, 0, 0, 0, 0, 0], "Ni from the precursor alone, if its residues can form solids, and its carbon graphite, with no barrier": [0, 0, 0, 0, 0, 0, 0], "C left in broken ligands by its first dose": [0, 0, 0, 0, 0, 0, 0], "at_400_°C_where_the_cycles_give_no_growth": {"left_on_each_nm2": {}}}, "rev-vdW-DF2, if every adsorbate crowds every other": {"50 to 200 °C": "no growth of Ni", "225 to 275 °C": "no growth of Ni, with solid C favoured", "300 to 350 °C": "self-limited growth, with solid C favoured", "375 to 650 °C": "self-limited growth"}}, "one_simulated_cycle": {"about": "Cycle 4 of rev-vdW-DF2's simulation at 350 °C, on each nm². Only the largest amounts are given.", "doses": [{"dose": "Ni(Me-amd)2", "gases_given_off_less_taken_up": {"H2(g)": 13, "HCN(g)": 7.3, "Ni(Me-amd)2(g)": -1.9}, "left_after_its_purge": {"C2*": 3.4, "CHC*": 0.2, "C*": 0.1, "CN*": 0.069}}, {"dose": "H2", "gases_given_off_less_taken_up": {"H2(g)": -11, "CH4(g)": 3.6, "C2H4(g)": 1.9, "HCN(g)": 0.074}, "left_after_its_purge": {}}]}, "simulated_window_up_to_400_°C": {"rev-vdW-DF2": "300 to 400 °C", "r²SCAN+rVV10": "300 to 400 °C", "optB88-vdW": "300 to 400 °C", "RPBE": "none", "agreement": "The functionals disagree on whether there is one.", "rev-vdW-DF2, if every adsorbate crowds every other": "375 to 400 °C", "what the precursor's own deposition leaves of each window if its carbon can also become graphite with no barrier": {"rev-vdW-DF2": "none", "r²SCAN+rVV10": "none", "optB88-vdW": "none"}, "caveat": "Within rev-vdW-DF2's window, a long dose of the precursor by itself favours solid C. It might go on decomposing on that solid, which the model can't show, so a real window may end far lower.", "solids_within_a_cycle": "At 350 °C rev-vdW-DF2 favours solid C after Ni(Me-amd)2, by 0.99 eV an atom. The model keeps such atoms on top, for another dose to remove, so a real film may be less pure, or that solid."}}